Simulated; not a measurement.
{"formula": "Y2BiP", "space_group": "R-3m", "property": "relaxed structure and formation energy", "method": {"name": "r²SCAN+rVV10", "program": "dft"}, "notes": ["A learned potential took the relaxation's first steps, and DFT finished it. No distortion of lower symmetry was looked for, except any that an order of spins or orbitals brings, so the crystal may be unstable against one.", "The values with spin–orbit coupling rest on a further run, with no atom moved. All the others leave it out.", "The hull is built from a list of measured and predicted phases of these elements, in the same method. Most of those were relaxed by a learned potential and then loosely by DFT, which in a few left the potential's cell as it was.", "In our tests the cohesive energies of 22 transition metals missed by 0.4 eV per atom on average, and a compound carries its elements' errors in proportion.", "Without spin–orbit coupling, which lowers free atoms of Tl, Pb, Bi and Po, the cohesive energy is too high.", "The states at the Fermi level are averaged over about 0.1 eV.", "Our list of phases has no other structure of this formula, so none was compared."], "values": {"formation_energy_eV_per_atom": -1.465, "energy_above_hull_meV_per_atom": 48, "cohesive_energy_eV_per_atom": 5.16, "band_gap_eV": 0.0, "states_at_fermi_level_per_eV_per_atom": 0.16, "unenhanced_sommerfeld_coefficient_mJ_per_K2_per_mol_of_atoms": 0.37, "density_g_per_cm3": 6.53, "volume_Å3_per_atom": 26.57, "magnetic_order": "none", "formation_energy_with_spin_orbit_eV_per_atom": -1.464, "band_gap_with_spin_orbit_eV": 0.0, "states_at_fermi_level_with_spin_orbit_per_eV_per_atom": 0.18, "dimensions_of_bonding": 3, "is_polar": false, "nearest_neighbours_Å": {"Y–P": 2.87, "Y–Bi": 3.11}, "neighbours": {"Y": "3 P at 2.87 Å and 3 Bi at 3.11 Å", "Bi": "6 Y at 3.11 Å [octahedron, angles 84 to 96°]", "P": "6 Y at 2.87 Å [PY₆ octahedron, angles 87 to 93°]"}, "shortest_distances_of_other_pairs_Å": {"Y–Y": 3.93}, "lowest_mixture_of_other_formulas": [{"formula": "YBi", "space_group": "Fm-3m", "share_of_atoms": 0.5, "formation_energy_eV_per_atom": -1.141, "structure_is_from": "the Materials Project"}, {"formula": "YP", "space_group": "Fm-3m", "share_of_atoms": 0.5, "formation_energy_eV_per_atom": -1.885, "structure_is_from": "the Materials Project"}], "energy_above_that_mixture_meV_per_atom": 48}, "structure": {"cell": {"a": 4.179, "c": 21.081}, "sites": [["Y", "6c", 0, 0, 0.2404], ["Bi", "3a", 0, 0, 0], ["P", "3b", 0, 0, 0.5]], "relaxed_in": "r²SCAN+rVV10", "before_relaxation": {"source": "a calculated one from the Alexandria database", "space_group": "R-3m", "cell": {"a": 4.175, "c": 21.406}, "sites": [["Y", "6c", 0, 0, 0.239], ["Bi", "3a", 0, 0, 0], ["P", "3b", 0, 0, 0.5]]}}, "notes_on_the_results": {"notes": ["Through its 3 P, Y shares edges with 3 Y, and corners with 9 Y (Y–P–Y 93 to 180°). That count leaves out Bi.", "The formation energy is relative to hcp Y (ferromagnetic in r²SCAN+rVV10, unlike the real metal; the moments lower that metal by about 40 meV per Y atom), rhombohedral Bi and black P (measured enthalpies usually start from red P or else from white P, which lies higher).", "No lower state came from starting with parallel spins.", "Its electrons could fill whole bands, but these overlap the next by at least 1.35 eV."], "on_the_method": {"known_error": "On compounds with a large volume per atom in our tests, it missed measured formation enthalpies by 0.06 eV per atom and volumes by 1.7% on average. Its competing phases and elements may have used any of our builds. Put on one zero, their energies agreed within 0.13 meV per atom in nine of ten, but about one magnetic run in fifty ended in another state."}}, "run_times": {"relaxation_and_ground_state": ["The learned potential PET-MAD, first guess at the structure, which DFT may not use (4 atoms): 18 s on 4 vCPUs (AMD EPYC).", "r²SCAN+rVV10 single point, 4 runs (4 atoms): from 3 s (338 k-points, light settings) to 12 s (338 k-points, spin-polarised, light settings) on 4 vCPUs, summing to 24 s.", "r²SCAN+rVV10 relaxation (4 atoms, 392 k-points, 5 steps): 7 s on 4 vCPUs (AMD EPYC).", "r²SCAN+rVV10 relaxation (4 atoms, 2,048 k-points, 5 steps): 8 s on 16 vCPUs (Intel Xeon).", "r²SCAN+rVV10 single point with band energies (4 atoms, 500 k-points, bands at 213 k-points): 7 s on 4 vCPUs (AMD EPYC).", "r²SCAN+rVV10 single point with density of states (4 atoms, 1,372 k-points): 9 s on 4 vCPUs (AMD EPYC).", "r²SCAN+rVV10+SOC single point with density of states (4 atoms, 1,372 k-points): 16 s on 16 vCPUs (Intel Xeon).", "Together these used 11 vCPU-minutes."]}}